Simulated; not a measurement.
{"series": "abstraction by a radical, as the face changes (reaction: H(g) + H* → H₂(g); crystal: AlN; cover of the other sites: H)", "what_changes": "the face", "about": "These values are gathered from the members' own records, and the series may have further members that aren't given here. A pair of members is compared in the methods that have both. The methods disagree on it if two put it in opposite orders, each by more than any stated margin, and it's otherwise too close to tell if one is within that margin. Signs are counted likewise. A percentage is null where the mean size is within the margin. Agreement between methods doesn't show that they're right.", "quantities": [{"quantity": "the barrier from the lowest earlier minimum on the surface to the saddle, in eV", "methods_and_checks": ["Plane-wave PAW DFT on slabs in the DFT code, with no zero-point terms. A learned potential proposed the structures, r²SCAN+rVV10 converged them, and any other method is a single point on those. This sort of step missed our check against measurements. Against 3 measured activation energies for an H atom to take hydrogen from silicon or diamond, with zero-point terms added and the lowest of our mechanisms for each, r²SCAN+rVV10 was off by 0.15 eV on average (131% of their mean size), and too low in each. Most of that error is diamond's, as silicon has almost no barrier. RPBE has no dispersion term, so can put a state that dispersion binds, as it does a large adsorbed molecule, far too high. The methods' agreement is therefore also counted without it."], "members": [{"member": "(000-1), at a surface N atom, with one top atom in four uncovered", "r²SCAN+rVV10": 0.29, "HSE06-D3(BJ)": 0.43, "rev-vdW-DF2": 0.2, "RPBE": 0.24}, {"member": "(0001), at a surface Al atom, with one top atom in four uncovered", "note": "A path with no barrier was found."}, {"member": "(0001)-2×2 with N adatoms, at a surface N adatom", "r²SCAN+rVV10": 0.48, "HSE06-D3(BJ)": 0.66, "rev-vdW-DF2": 0.35, "RPBE": 0.43}], "agreement": {"margin": 0.03, "all methods but RPBE": {"on_each_member's_sign": {"agree": 2, "disagree": 0}, "on_each_pair's_order": {"agree": 1, "disagree": 0}}, "all methods": {"on_each_member's_sign": {"agree": 2, "disagree": 0}, "on_each_pair's_order": {"agree": 1, "disagree": 0}}, "HSE06-D3(BJ) against r²SCAN+rVV10": {"on_each_member's_sign": {"agree": 2, "disagree": 0}, "on_each_pair's_order": {"agree": 1, "disagree": 0}, "mean_difference": 0.16, "mean_absolute_difference_as_percent_of_the_mean_size": 41.6, "mean_absolute_difference_in_changes_between_members_as_percent_of_their_mean_size": 21.1}, "rev-vdW-DF2 against r²SCAN+rVV10": {"on_each_member's_sign": {"agree": 2, "disagree": 0}, "on_each_pair's_order": {"agree": 1, "disagree": 0}, "mean_difference": -0.11, "mean_absolute_difference_as_percent_of_the_mean_size": 28.6, "mean_absolute_difference_in_changes_between_members_as_percent_of_their_mean_size": 21.1}, "RPBE against r²SCAN+rVV10": {"on_each_member's_sign": {"agree": 2, "disagree": 0}, "on_each_pair's_order": {"agree": 1, "disagree": 0}, "mean_difference": -0.05, "mean_absolute_difference_as_percent_of_the_mean_size": 13.0, "mean_absolute_difference_in_changes_between_members_as_percent_of_their_mean_size": 0.0}}}, {"quantity": "the largest rise on the whole way from the reactants to the products, any desorption included, in eV", "methods_and_checks": ["Plane-wave PAW DFT on slabs in the DFT code, with no zero-point terms. A learned potential proposed the structures, r²SCAN+rVV10 converged them, and any other method is a single point on those. This sort of step missed our check against measurements. Against 3 measured activation energies for an H atom to take hydrogen from silicon or diamond, with zero-point terms added and the lowest of our mechanisms for each, r²SCAN+rVV10 was off by 0.15 eV on average (131% of their mean size), and too low in each. Most of that error is diamond's, as silicon has almost no barrier. RPBE has no dispersion term, so can put a state that dispersion binds, as it does a large adsorbed molecule, far too high. The methods' agreement is therefore also counted without it."], "members": [{"member": "(000-1), at a surface N atom, with one top atom in four uncovered", "r²SCAN+rVV10": 0.29, "HSE06-D3(BJ)": 0.43, "rev-vdW-DF2": 0.2, "RPBE": 0.31}, {"member": "(0001), at a surface Al atom, with one top atom in four uncovered", "note": "No saddle was found.", "r²SCAN+rVV10": 0.44, "HSE06-D3(BJ)": 0.46, "rev-vdW-DF2": 0.34, "RPBE": 0.14, "ωB97M-V": 0.43}, {"member": "(0001)-2×2 with N adatoms, at a surface N adatom", "r²SCAN+rVV10": 0.48, "HSE06-D3(BJ)": 0.66, "rev-vdW-DF2": 0.37, "RPBE": 0.46}], "agreement": {"margin": 0.03, "all methods but RPBE": {"on_each_member's_sign": {"agree": 3, "disagree": 0}, "on_each_pair's_order": {"agree": 1, "disagree": 0, "too_close_to_tell": 2}}, "all methods": {"on_each_member's_sign": {"agree": 3, "disagree": 0}, "on_each_pair's_order": {"agree": 1, "disagree": 1, "too_close_to_tell": 1}}, "HSE06-D3(BJ) against r²SCAN+rVV10": {"on_each_member's_sign": {"agree": 3, "disagree": 0}, "on_each_pair's_order": {"agree": 2, "disagree": 0, "too_close_to_tell": 1}, "mean_difference": 0.113, "mean_absolute_difference_as_percent_of_the_mean_size": 28.1, "mean_absolute_difference_in_changes_between_members_as_percent_of_their_mean_size": 84.2}, "rev-vdW-DF2 against r²SCAN+rVV10": {"on_each_member's_sign": {"agree": 3, "disagree": 0}, "on_each_pair's_order": {"agree": 2, "disagree": 0, "too_close_to_tell": 1}, "mean_difference": -0.1, "mean_absolute_difference_as_percent_of_the_mean_size": 24.8, "mean_absolute_difference_in_changes_between_members_as_percent_of_their_mean_size": 10.5}, "RPBE against r²SCAN+rVV10": {"on_each_member's_sign": {"agree": 3, "disagree": 0}, "on_each_pair's_order": {"agree": 2, "disagree": 1}, "mean_difference": -0.1, "mean_absolute_difference_as_percent_of_the_mean_size": 28.1, "mean_absolute_difference_in_changes_between_members_as_percent_of_their_mean_size": 168.4}}}, {"quantity": "the saddle's energy from the gas, in eV", "methods_and_checks": ["Plane-wave PAW DFT on slabs in the DFT code, with no zero-point terms. A learned potential proposed the structures, r²SCAN+rVV10 converged them, and any other method is a single point on those. This sort of step missed our check against measurements. Against 3 measured activation energies for an H atom to take hydrogen from silicon or diamond, with zero-point terms added and the lowest of our mechanisms for each, r²SCAN+rVV10 was off by 0.15 eV on average (131% of their mean size), and too low in each. Most of that error is diamond's, as silicon has almost no barrier. RPBE has no dispersion term, so can put a state that dispersion binds, as it does a large adsorbed molecule, far too high. The methods' agreement is therefore also counted without it."], "members": [{"member": "(000-1), at a surface N atom, with one top atom in four uncovered", "r²SCAN+rVV10": 0.22, "HSE06-D3(BJ)": 0.42, "rev-vdW-DF2": 0.08, "RPBE": 0.31}, {"member": "(0001), at a surface Al atom, with one top atom in four uncovered", "note": "A path with no barrier was found."}, {"member": "(0001)-2×2 with N adatoms, at a surface N adatom", "r²SCAN+rVV10": 0.45, "HSE06-D3(BJ)": 0.65, "rev-vdW-DF2": 0.3, "RPBE": 0.46, "ωB97M-V": 0.75}], "agreement": {"margin": 0.03, "all methods but RPBE": {"on_each_member's_sign": {"agree": 2, "disagree": 0}, "on_each_pair's_order": {"agree": 1, "disagree": 0}}, "all methods": {"on_each_member's_sign": {"agree": 2, "disagree": 0}, "on_each_pair's_order": {"agree": 1, "disagree": 0}}, "HSE06-D3(BJ) against r²SCAN+rVV10": {"on_each_member's_sign": {"agree": 2, "disagree": 0}, "on_each_pair's_order": {"agree": 1, "disagree": 0}, "mean_difference": 0.2, "mean_absolute_difference_as_percent_of_the_mean_size": 59.7, "mean_absolute_difference_in_changes_between_members_as_percent_of_their_mean_size": 0.0}, "rev-vdW-DF2 against r²SCAN+rVV10": {"on_each_member's_sign": {"agree": 2, "disagree": 0}, "on_each_pair's_order": {"agree": 1, "disagree": 0}, "mean_difference": -0.145, "mean_absolute_difference_as_percent_of_the_mean_size": 43.3, "mean_absolute_difference_in_changes_between_members_as_percent_of_their_mean_size": 4.3}, "RPBE against r²SCAN+rVV10": {"on_each_member's_sign": {"agree": 2, "disagree": 0}, "on_each_pair's_order": {"agree": 1, "disagree": 0}, "mean_difference": 0.05, "mean_absolute_difference_as_percent_of_the_mean_size": 14.9, "mean_absolute_difference_in_changes_between_members_as_percent_of_their_mean_size": 34.8}}}, {"quantity": "the adsorption energy, in eV", "methods_and_checks": ["Plane-wave PAW DFT on slabs in the DFT code, with no zero-point terms. A learned potential proposed the structures, r²SCAN+rVV10 converged them, and any other method is a single point on those. This sort of step missed our check against measurements. Against 3 measured activation energies for an H atom to take hydrogen from silicon or diamond, with zero-point terms added and the lowest of our mechanisms for each, r²SCAN+rVV10 was off by 0.15 eV on average (131% of their mean size), and too low in each. Most of that error is diamond's, as silicon has almost no barrier. RPBE has no dispersion term, so can put a state that dispersion binds, as it does a large adsorbed molecule, far too high. The methods' agreement is therefore also counted without it."], "members": [{"member": "(000-1), at a surface N atom, with one top atom in four uncovered", "r²SCAN+rVV10": -0.07, "HSE06-D3(BJ)": -0.01, "rev-vdW-DF2": -0.12, "RPBE": 0.06}, {"member": "(0001)-2×2 with N adatoms, at a surface N adatom", "r²SCAN+rVV10": -0.04, "HSE06-D3(BJ)": -0.01, "rev-vdW-DF2": -0.05, "RPBE": 0.03}], "agreement": {"margin": 0.03, "all methods but RPBE": {"on_each_member's_sign": {"agree": 0, "disagree": 0, "too_close_to_tell": 2}, "on_each_pair's_order": {"agree": 0, "disagree": 0, "too_close_to_tell": 1}}, "all methods": {"on_each_member's_sign": {"agree": 0, "disagree": 1, "too_close_to_tell": 1}, "on_each_pair's_order": {"agree": 0, "disagree": 0, "too_close_to_tell": 1}}, "HSE06-D3(BJ) against r²SCAN+rVV10": {"on_each_member's_sign": {"agree": 0, "disagree": 0, "too_close_to_tell": 2}, "on_each_pair's_order": {"agree": 0, "disagree": 0, "too_close_to_tell": 1}, "mean_difference": 0.045, "mean_absolute_difference_as_percent_of_the_mean_size": 81.8, "mean_absolute_difference_in_changes_between_members_as_percent_of_their_mean_size": 100.0}, "rev-vdW-DF2 against r²SCAN+rVV10": {"on_each_member's_sign": {"agree": 2, "disagree": 0}, "on_each_pair's_order": {"agree": 0, "disagree": 0, "too_close_to_tell": 1}, "mean_difference": -0.03, "mean_absolute_difference_as_percent_of_the_mean_size": 54.5, "mean_absolute_difference_in_changes_between_members_as_percent_of_their_mean_size": 133.3}, "RPBE against r²SCAN+rVV10": {"on_each_member's_sign": {"agree": 0, "disagree": 1, "too_close_to_tell": 1}, "on_each_pair's_order": {"agree": 0, "disagree": 0, "too_close_to_tell": 1}, "mean_difference": 0.1, "mean_absolute_difference_as_percent_of_the_mean_size": 181.8, "mean_absolute_difference_in_changes_between_members_as_percent_of_their_mean_size": 200.0}}}, {"quantity": "the reaction energy, in eV", "methods_and_checks": ["Plane-wave PAW DFT on slabs in the DFT code, with no zero-point terms. A learned potential proposed the structures, r²SCAN+rVV10 converged them, and any other method is a single point on those. This sort of step missed our check against measurements. Against 3 measured activation energies for an H atom to take hydrogen from silicon or diamond, with zero-point terms added and the lowest of our mechanisms for each, r²SCAN+rVV10 was off by 0.15 eV on average (131% of their mean size), and too low in each. Most of that error is diamond's, as silicon has almost no barrier. RPBE has no dispersion term, so can put a state that dispersion binds, as it does a large adsorbed molecule, far too high. The methods' agreement is therefore also counted without it."], "members": [{"member": "(000-1), at a surface N atom, with one top atom in four uncovered", "r²SCAN+rVV10": 0.06, "HSE06-D3(BJ)": 0.32, "rev-vdW-DF2": -0.08, "RPBE": -0.05}, {"member": "(0001), at a surface Al atom, with one top atom in four uncovered", "r²SCAN+rVV10": -0.95, "HSE06-D3(BJ)": -0.79, "rev-vdW-DF2": -1.08, "RPBE": -1.07, "ωB97M-V": -0.68}, {"member": "(0001)-2×2 with N adatoms, at a surface N adatom", "r²SCAN+rVV10": 0.42, "HSE06-D3(BJ)": 0.65, "rev-vdW-DF2": 0.32, "RPBE": 0.33, "ωB97M-V": 0.63}], "agreement": {"margin": 0.03, "all methods but RPBE": {"on_each_member's_sign": {"agree": 2, "disagree": 1}, "on_each_pair's_order": {"agree": 3, "disagree": 0}}, "all methods": {"on_each_member's_sign": {"agree": 2, "disagree": 1}, "on_each_pair's_order": {"agree": 3, "disagree": 0}}, "HSE06-D3(BJ) against r²SCAN+rVV10": {"on_each_member's_sign": {"agree": 3, "disagree": 0}, "on_each_pair's_order": {"agree": 3, "disagree": 0}, "mean_difference": 0.217, "mean_absolute_difference_as_percent_of_the_mean_size": 45.5, "mean_absolute_difference_in_changes_between_members_as_percent_of_their_mean_size": 7.3}, "rev-vdW-DF2 against r²SCAN+rVV10": {"on_each_member's_sign": {"agree": 2, "disagree": 1}, "on_each_pair's_order": {"agree": 3, "disagree": 0}, "mean_difference": -0.123, "mean_absolute_difference_as_percent_of_the_mean_size": 25.9, "mean_absolute_difference_in_changes_between_members_as_percent_of_their_mean_size": 2.9}, "ωB97M-V against r²SCAN+rVV10": {"on_each_member's_sign": {"agree": 2, "disagree": 0}, "on_each_pair's_order": {"agree": 1, "disagree": 0}, "mean_difference": 0.24, "mean_absolute_difference_as_percent_of_the_mean_size": 35.0, "mean_absolute_difference_in_changes_between_members_as_percent_of_their_mean_size": 4.4}, "RPBE against r²SCAN+rVV10": {"on_each_member's_sign": {"agree": 2, "disagree": 1}, "on_each_pair's_order": {"agree": 3, "disagree": 0}, "mean_difference": -0.107, "mean_absolute_difference_as_percent_of_the_mean_size": 22.4, "mean_absolute_difference_in_changes_between_members_as_percent_of_their_mean_size": 2.2}}}]}